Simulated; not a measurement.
{"formula": "BaMoCoP2", "space_group": "I-4m2", "property": "relaxed structure and formation energy", "method": {"name": "r²SCAN", "program": "dft", "known_error": "On magnetic metals in our tests, it missed measured formation enthalpies by 0.08 eV per atom and volumes by 2% on average. Its competing phases and elements may have used any of our builds. Put on one zero, their energies agreed within 0.13 meV per atom in nine of ten, but about one magnetic run in fifty ended in another state."}, "notes": ["A learned potential took the relaxation's first steps, and DFT finished it. No distortion of lower symmetry was looked for, except any that an order of spins or orbitals brings, so the crystal may be unstable against one.", "The hull is built from a list of measured and predicted phases of these elements, in the same method. Most of those were relaxed by a learned potential and then loosely by DFT, which in a few left the potential's cell as it was.", "In our tests the cohesive energies of 22 transition metals missed by 0.4 eV per atom on average, and a compound carries its elements' errors in proportion.", "The states at the Fermi level are averaged over about 0.1 eV.", "Our list of phases has no other structure of this formula, so none was compared.", "r²SCAN puts the magnetic metals Cr, Fe and Co too low in energy beside many of their compounds, so one that has been made can seem unstable, most of all where that element is among its competing phases. In our tests, the formation energies of CoSb, Co₂P, Zr₂Co, HfCo₂, FeGe, FeSi and Cr₃Si lay about 0.1 to 0.2 eV per atom above measured ones, but those of Pt's alloys with Cr or Fe (CrPt₃, FePt, FePt₃ and Fe₃Pt) lay about as far below.", "r²SCAN can give a metal moments that are too large, or that the real one lacks, and can choose the wrong order."], "values": {"formation_energy_eV_per_atom": -0.803, "energy_above_hull_meV_per_atom": 39, "cohesive_energy_eV_per_atom": 4.64, "band_gap_eV": 0.0, "states_at_fermi_level_per_eV_per_atom": 0.64, "unenhanced_sommerfeld_coefficient_mJ_per_K2_per_mol_of_atoms": 1.52, "density_g_per_cm3": 5.92, "volume_Å3_per_atom": 19.88, "magnetic_order": "antiferromagnetic", "kind_of_order_is_decided_in_this_method": true, "net_moment_μB_per_formula_unit": 0.0, "dimensions_of_bonding": 3, "is_polar": false, "nearest_neighbours_Å": {"Co–P": 2.34, "Mo–P": 2.34, "Ba–P": 3.39}, "neighbours": {"Ba": "8 P at 3.39 Å [BaP₈ cube]", "Mo": "4 P at 2.34 Å and 4 Co at 2.77 Å [MoP₄ tetrahedron]", "Co": "4 P at 2.34 Å and 4 Mo at 2.77 Å [CoP₄ tetrahedron]", "P": "2 Mo at 2.34 Å, 2 Co at 2.34 Å and 4 Ba at 3.39 Å"}, "shortest_distances_of_other_pairs_Å": {"Ba–Mo": 3.79, "Ba–Co": 3.79, "Ba–Ba": 3.91, "Mo–Mo": 3.91, "Co–Co": 3.91}, "lowest_mixture_of_other_formulas": [{"formula": "MoCoP", "space_group": "Pnma", "share_of_atoms": 0.4, "formation_energy_eV_per_atom": -0.557, "structure_is_from": "the Materials Project"}, {"formula": "Ba5P4", "space_group": "Cmce", "share_of_atoms": 0.3, "formation_energy_eV_per_atom": -1.27, "structure_is_from": "the Materials Project"}, {"formula": "BaCo2P2", "space_group": "I4/mmm", "share_of_atoms": 0.167, "formation_energy_eV_per_atom": -0.859, "structure_is_by_analogy": true}, {"formula": "MoP", "space_group": "P-6m2", "share_of_atoms": 0.133, "formation_energy_eV_per_atom": -0.709, "structure_is_from": "the Materials Project"}], "energy_above_that_mixture_meV_per_atom": 39}, "structure": {"cell": {"a": 3.914, "c": 12.977}, "sites": [["Ba", "2a", 0, 0, 0], ["Mo", "2c", 0, 0.5, 0.25], ["Co", "2d", 0, 0.5, 0.75], ["P", "4e", 0, 0, 0.3492]], "relaxed_in": "r²SCAN", "before_relaxation": {"source": "a calculated one from the Alexandria database", "space_group": "I-4m2", "cell": {"a": 3.985, "c": 12.637}, "sites": [["Ba", "2a", 0, 0, 0], ["Mo", "2c", 0, 0.5, 0.25], ["Co", "2d", 0, 0.5, 0.75], ["P", "4e", 0, 0, 0.3467]]}}, "notes_on_the_results": {"notes": ["Through its 8 P, Ba shares faces with 4 Ba, edges with 4 Ba, 4 Mo and 4 Co, and corners with 8 Mo and 8 Co. Through its 4 P, Mo shares edges with 4 Ba and 4 Co, and corners with 8 Ba and 4 Mo (Mo–P–Mo 113°). Through its 4 P, Co shares edges with 4 Ba and 4 Mo, and corners with 8 Ba and 4 Co (Co–P–Co 113°).", "The formation energy is relative to bcc Ba, bcc Mo, ferromagnetic fcc Co (lower in r²SCAN than its usual form) and black P (measured enthalpies usually start from red P or else from white P, which lies higher)."]}, "run_times": {"relaxation_and_ground_state": ["The learned potential PET-OMat, first guess at the structure, which DFT may not use (5 atoms): 12 s on 4 vCPUs (AMD EPYC).", "r²SCAN single point, 8 runs: from 7 s (5 atoms, 100 k-points, spin-polarised) to 33 s (10 atoms, 256 k-points, spin-polarised, light settings) on 4 vCPUs, summing to 2.7 min.", "r²SCAN single point, 3 runs (10 atoms, spin-polarised): from 24 s (256 k-points, light settings) to 52 s (512 k-points) on 16 vCPUs (AMD EPYC), summing to 1.8 min.", "r²SCAN relaxation (5 atoms, 400 k-points, spin-polarised, 5 steps): 23 s on 4 vCPUs (AMD EPYC).", "r²SCAN relaxation, 2 runs (10 atoms, 200 k-points, spin-polarised): 15 s (5 steps) and 1.9 min (11 steps) on 16 vCPUs.", "r²SCAN single point with band energies (10 atoms, 512 k-points, bands at 214 k-points, spin-polarised): 59 s on 16 vCPUs (AMD EPYC).", "Together these used 92 vCPU-minutes."]}}